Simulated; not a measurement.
{"formula": "Ba2Lu2O5", "space_group": "Ima2", "property": "surface energy and band edges", "of": {"face": "(0 1 1)", "terminations": ["2 O, with Lu at 0.24 Å beneath it as cut", "Ba4O3, with O at 1.21 Å beneath it as cut"]}, "method": {"name": "r²SCAN on a slab", "program": "dft"}, "notes": ["The cut breaks 13.7 Ba–O (2.66 to 2.95 Å) and 4.1 Lu–O (2.09 to 2.22 Å) bonds per nm², for the two new faces together.", "The slab's two sides differ, so its energy and stress are their means, and any pair of numbers is in the order of the terminations.", "The slab is bare and stoichiometric. A learned potential (PET-OMat) chose its cut.", "The remaining notes are on the crystal's structure and ground state.", "The gap in r²SCAN is typically 20 to 30% too narrow, by our tests."], "caution": "Some of these results are doubtful; see the notes after them.", "structure": {"cell": {"a": 16.55, "b": 6.312, "c": 6.132}, "sites": [["Ba", "8c", 0.1071, 0.0222, 0], ["Lu", "4a", 0, 0, 0.4933], ["Lu", "4b", 0.25, 0.5691, 0.0316], ["O", "4b", 0.25, 0.6412, 0.3651], ["O", "8c", 0.0113, 0.7456, 0.2461], ["O", "8c", 0.1373, 0.0642, 0.4721]], "relaxed_in": "r²SCAN", "starting_structure": "a calculated one from the Open Quantum Materials Database", "slab": {"atoms": 90, "thickness_A": 22.0, "surface_cell": {"a": 8.8, "b": 9.37, "gamma": 118.0}}}, "values": {"mean_surface_energy_J_per_m2": null, "ionisation_energy_eV": null, "electron_affinity_eV": null}, "ground_state": {"method": "r²SCAN", "program": "dft", "energy_above_hull_meV_per_atom": 36, "magnetic_order": "none"}, "notes_on_the_results": {"notes": ["As cut, the slab has an electric field inside, from a polar cut or from charge that passes between its sides, and it wasn't relaxed. Another termination of this face needn't have one. Such a field tilts a slab's levels, and makes its energy depend on its thickness. So its figures are unreliable, and none is given as a value.", "The remaining notes are on the crystal's structure and ground state.", "Another structure of this formula, one built by analogy in space group Pbam, lies 6 meV per atom below the crystal."], "on_the_method": {"known_error": "None applies, since it gives no value."}}, "run_times": {"this_property": ["The learned potential PET-OMat, first guess at the structure, which DFT may not use (18 atoms): 13 s on 4 vCPUs (AMD EPYC).", "The learned potential PET-OMat, screening and relaxations of candidate slabs, 5 runs (at most 128 atoms): from 1.7 min (1 face) to 4.7 min (12 faces) on 16 vCPUs, summing to 15 min.", "r²SCAN single point, 22 runs: from 21 s (36 atoms, 30 k-points) to 21 min (90 atoms, 42 k-points, cell with vacuum) on 16 vCPUs, summing to 81 min.", "r²SCAN single point, 3 runs (18 atoms): from 24 s (54 k-points) to 38 s (48 k-points) on 4 vCPUs (AMD EPYC), summing to 96 s.", "r²SCAN single point, 2 runs: 46 s (18 atoms, 63 k-points) and 67 s (36 atoms, 30 k-points) on 4 vCPUs (Intel Xeon 6975P-C).", "r²SCAN single point (18 atoms, 735 k-points): 5 s on one H100 GPU.", "r²SCAN relaxation in a fixed cell, 2 runs (4 k-points, cell with vacuum, 6 steps): 76 s (72 atoms) and 1.9 min (108 atoms) on 16 vCPUs (AMD EPYC).", "r²SCAN single point with band energies (108 atoms, 6 k-points, bands at 14 k-points, cell with vacuum): 3.7 min on 16 vCPUs (AMD EPYC).", "r²SCAN single point with band energies, 2 runs (18 atoms, 32 k-points, bands at 1 k-point): 14 to 19 s each on 4 vCPUs.", "HSE06 single point, 2 runs: 28 s (18 atoms, 32 k-points) and 2.1 min (72 atoms, 2 k-points, cell with vacuum) on 16 vCPUs (AMD EPYC).", "Together these used 28 vCPU-hours and 5 s of an H100.", "These runs were for 8 cuts of its faces together."]}}